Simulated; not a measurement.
{"formula": "Nb2WMo2", "space_group": "Cmcm", "property": "electric field gradients and quadrupole couplings", "method": {"name": "r²SCAN", "program": "dft", "known_error": "In our tests on 74 crystals, 83 quadrupole couplings of various elements lay typically 10% from the measured ones, and within 25% four times in five, though small ones can be far off."}, "notes": ["The gradients are for atoms at rest. Vzz is the tensor's principal value of largest size. A coupling is the size of eQVzz/h, for the isotope's tabulated quadrupole moment Q (Stone, IAEA, INDC(NDS)-0833, 2021). A site's number counts its element's sites in the structure's order.", "Spin–orbit coupling is left out, which can move the gradients at and beside W. In our tests it moved some heavy elements' by next to nothing, and Bi's in Bi₂Se₃ by over half.", "We haven't compared a gradient at W with measurement, so the known error doesn't cover it."], "caution": "Some of these results are doubtful; see the notes after them.", "values": {"sites": {"Nb1": {"Vzz_1e21_V_per_m2": -0.59, "asymmetry": 0.38, "Vzz_axis": "along b", "isotope": "93Nb", "quadrupole_coupling_size_MHz": 4.53, "highest_NQR_line_MHz": 0.747}, "Nb2": {"Vzz_1e21_V_per_m2": 1.8, "asymmetry": 0.68, "Vzz_axis": "along b", "isotope": "93Nb", "quadrupole_coupling_size_MHz": 13.9, "highest_NQR_line_MHz": 2.23}, "W": {"Vzz_1e21_V_per_m2": 3.63, "asymmetry": 0.09}, "Mo1": {"Vzz_1e21_V_per_m2": 0.99, "asymmetry": 0.03, "isotope": "95Mo", "quadrupole_coupling_size_MHz": 0.527, "highest_NQR_line_MHz": 0.158}, "Mo2": {"Vzz_1e21_V_per_m2": null}}}, "structure": {"cell": {"a": 3.206, "b": 22.651, "c": 4.552}, "sites": [["Nb", "4c", 0, 0.05, 0.25], ["Nb", "4c", 0, 0.8496, 0.25], ["W", "4c", 0, 0.6531, 0.25], ["Mo", "4c", 0, 0.2487, 0.25], ["Mo", "4c", 0, 0.449, 0.25]], "relaxed_in": "r²SCAN", "starting_structure": "a calculated one from the Alexandria database"}, "ground_state": {"method": "r²SCAN", "program": "dft", "energy_above_hull_meV_per_atom": 23, "magnetic_order": "none"}, "notes_on_the_results": {"notes": ["In 10²¹ V/m², Vzz comes out as −0.28 (asymmetry 0.26) at Mo2. That isn't given as a value, since it changes much with the k-points.", "At Nb1, a coarser mesh of k-points changes the gradient by 14%.", "At Nb2, a coarser mesh of k-points changes the gradient by 6%.", "By Löwdin's projections, Nb1's d orbitals hold 4.28 electrons, and dxy + dx²−y² − (dxz + dyz)/2 − dz² is +0.02, with z along the axis of Vzz; Nb2's d orbitals hold 4.32 electrons, and dxy + dx²−y² − (dxz + dyz)/2 − dz² is +0.04, with z along the axis of Vzz. These counts move charge from anions to cations, so they compare only between sites with like neighbours, and to about 0.03 electron. A positive imbalance makes Vzz more positive, but uneven p orbitals, which aren't counted, often outweigh it.", "At W and Mo1, a coarser mesh of k-points may change the gradient by up to a quarter, or by 0.04 × 10²¹ V/m² where it is small."]}, "run_times": {"this_property": ["r²SCAN single point with electric field gradients, 2 runs (10 atoms): 12 s (1,120 k-points) and 23 s (2,250 k-points) on 16 vCPUs (AMD EPYC).", "r²SCAN single point (10 atoms, 540 k-points): 39 s on 4 vCPUs (AMD EPYC).", "Together these used 12 vCPU-minutes."]}}